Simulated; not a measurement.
{"formula": "K2LiSbS4", "space_group": "I-42m", "property": "effective masses", "method": {"name": "r²SCAN+rVV10 without spin–orbit coupling or phonons, as the bare bands' conductivity masses, averaged over each edge's carriers at 300 K", "program": "The DFT code and BoltzTraP2 26.3.1", "known_error": "In our tests against HSE06 with spin–orbit coupling, r²SCAN's mean masses were 8% off for the electrons of 12 semiconductors and 13% off for the holes of nine, which were mostly too light."}, "notes": ["A carrier's mass is the harmonic mean over directions.", "The distance to the next band is the least at one k-point, among the states within 0.1 eV of the edge.", "Spin–orbit coupling on its heavy atoms can change the masses markedly.", "Spin–orbit coupling splits a degenerate valence top, and can make the holes' density-of-states mass lighter.", "Coordinates of k are in the reciprocal axes of the conventional cell.", "The remaining notes are on the crystal's structure and ground state.", "The gap in r²SCAN+rVV10 is typically 20 to 30% too narrow, by our tests."], "caution": "Some of these results are doubtful; see the notes after them.", "values": {"electron_mass_mₑ": 1.8, "electron_masses_by_direction_mₑ": {"in the ab plane": 1.4, "along c": 4.9}, "electron_density_of_states_mass_mₑ": 1.7, "effective_density_of_conduction_states_at_300_K_per_cm3": 5.7e+19, "conduction_bottom_at": "zone-boundary point k = (1, 0, 0)", "distance_to_the_next_conduction_band_eV": 1.71, "hole_mass_mₑ": 2.1, "hole_masses_by_direction_mₑ": {"in the ab plane": 1.7, "along c": 3.6}, "hole_density_of_states_mass_mₑ": 7.0, "effective_density_of_valence_states_at_300_K_per_cm3": 4.6e+20, "valence_top_at": "zone-boundary point k = (1, 0, 0)", "distance_to_the_next_valence_band_eV": 0.0}, "structure": {"cell": {"a": 7.709, "c": 6.563}, "sites": [["K", "4c", 0, 0.5, 0], ["Li", "2a", 0, 0, 0], ["Sb", "2b", 0, 0, 0.5], ["S", "8i", 0.1673, 0.1673, 0.2739]], "relaxed_in": "r²SCAN+rVV10", "starting_structure": "a calculated one from the Alexandria database"}, "ground_state": {"method": "r²SCAN+rVV10", "program": "dft", "energy_above_hull_meV_per_atom": 8, "magnetic_order": "none"}, "notes_on_the_results": {"notes": ["Two bands meet at the valence top, to within 5 meV.", "HSE06 puts the valence top near k = (0.13, 0.13, 0), so the holes' masses may differ from these."]}, "run_times": {"this_property": ["r²SCAN+rVV10 single point with band energies, 3 runs (8 atoms, 45 k-points): from 8 s (bands at 1 k-point) to 16 s (bands at 53 k-points) on 4 vCPUs (Intel Xeon), summing to 35 s.", "r²SCAN+rVV10 single point with band energies, 4 runs (8 atoms, 45 k-points): from 14 s (bands at 182 k-points) to 35 s (bands at 320 k-points) on 16 vCPUs (Intel Xeon), summing to 83 s.", "BoltzTraP2, band interpolation and Boltzmann transport (8 atoms, 5 bands, 495 irreducible k-points): 14 s on 4 vCPUs (AMD EPYC).", "Together these used 25 vCPU-minutes."]}}